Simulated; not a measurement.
{"formula": "Zr2CuAuIn2", "space_group": "Pm", "property": "orbital make-up of the electronic states", "method": {"name": "r²SCAN, with Löwdin's projections of the states", "program": "our DFT code", "known_error": "In our tests on 61 crystals, our DFT code and VASP agreed within 0.05 eV on a centre and 1 point on a share nine times in ten, but another choice of orbitals often changes a share by 10 to 60% of itself, and typically moves a centre by 0.1 eV, or by 0.3 for an early metal's d and 0.7 for a metal's p."}, "notes": ["Our DFT code projects the states on free atoms' orbitals, made orthogonal by Löwdin's method, and our own script averages over energy, so counts and shares are approximate.", "A shell's centre is the mean energy of the middle 80% of its filled states, over all its element's atoms, and its marks are the means around their 10% and 90% points. Its count includes its share of the bonds, so a formally empty shell has one too.", "Energies are from the valence-band top, and states are counted down to −12 eV, or −17 for Zr 4d, In 5s and In 5p. A shell may have gaps between its marks, so its centre is a mean and needn't be a level. Weight in a distant band can pull a mark far out, and the centre too.", "The shares of the highest filled and the lowest empty state are means over any states that are degenerate with them. Those within 0.3 eV can differ, since a flatter band nearby can outweigh that state.", "The rest of the states lies in shells that aren't named, such as most elements' outer s, or in no orbital, as between the atoms. Most metals' empty p shells aren't projected on, so their neighbours' counts and shares take in part of that weight.", "These states are calculated without spin–orbit coupling, which would split Au 5d and In 5p, and could mix or swap the make-up of the band edges.", "The remaining notes are on the crystal's structure and ground state.", "In an intermetallic compound, boride, carbide or silicide of a transition metal, the gap in r²SCAN can be too wide as well as too narrow."], "structure": {"cell": {"a": 7.779, "b": 4.48, "c": 14.864, "beta": 99.83}, "sites": [["Zr", "1a", 0, 0, 0], ["Zr", "1a", 0.243, 0, 0.7503], ["Zr", "1a", 0.4917, 0, 0.5016], ["Zr", "1a", 0.7463, 0, 0.2439], ["Zr", "1b", 0.0036, 0.5, 0.5028], ["Zr", "1b", 0.2456, 0.5, 0.2437], ["Zr", "1b", 0.5006, 0.5, 0.0031], ["Zr", "1b", 0.7572, 0.5, 0.7548], ["Cu", "1a", 0.185, 0, 0.5645], ["Cu", "1a", 0.6869, 0, 0.0614], ["Cu", "1a", 0.9389, 0, 0.8149], ["Cu", "1b", 0.1859, 0.5, 0.0607], ["Au", "1a", 0.4331, 0, 0.3098], ["Au", "1b", 0.4366, 0.5, 0.8142], ["Au", "1b", 0.686, 0.5, 0.5653], ["Au", "1b", 0.9357, 0.5, 0.3103], ["In", "1a", 0.1234, 0, 0.3805], ["In", "1a", 0.3706, 0, 0.1172], ["In", "1a", 0.6352, 0, 0.8795], ["In", "1a", 0.8832, 0, 0.6303], ["In", "1b", 0.1177, 0.5, 0.8784], ["In", "1b", 0.3634, 0.5, 0.624], ["In", "1b", 0.6235, 0.5, 0.3754], ["In", "1b", 0.8723, 0.5, 0.1173]], "relaxed_in": "r²SCAN", "starting_structure": "a calculated one from the Open Quantum Materials Database"}, "values": {"filled_shells": {"Zr 4d": {"electrons_per_atom": 3.0, "centre_eV": -1.86, "lower_mark_eV": -5.5, "upper_mark_eV": -0.4}, "Cu 3d": {"electrons_per_atom": 9.6, "centre_eV": -3.55, "lower_mark_eV": -3.9, "upper_mark_eV": -3.1}, "Au 5d": {"electrons_per_atom": 9.4, "centre_eV": -5.43, "lower_mark_eV": -6.2, "upper_mark_eV": -4.7}, "In 5s": {"electrons_per_atom": 1.2, "centre_eV": -5.73, "lower_mark_eV": -7.6, "upper_mark_eV": -2.6}, "In 5p": {"electrons_per_atom": 2.6, "centre_eV": -2.06, "lower_mark_eV": -5.5, "upper_mark_eV": -0.5}}, "shares_within_0.3_eV_of_the_valence_band_top_percent": {"Zr 4d": 72, "In 5p": 19, "Au 5d": 1, "Cu 3d": 1, "the rest": 7}, "shares_within_0.3_eV_of_the_conduction_band_bottom_percent": {"Zr 4d": 55, "In 5p": 30, "Cu 3d": 6, "Au 5d": 4, "the rest": 4}, "shares_of_the_highest_filled_state_percent": {"Zr 4d": 65, "In 5p": 26, "Cu 3d": 1, "the rest": 8}, "shares_of_the_lowest_empty_state_percent": {"Zr 4d": 56, "In 5p": 28, "Cu 3d": 7, "Au 5d": 6, "the rest": 3}}, "ground_state": {"method": "r²SCAN", "program": "our DFT code", "energy_above_hull_meV_per_atom": 16, "magnetic_order": "none"}, "notes_on_the_results": {"notes": ["The remaining notes are on the crystal's structure and ground state.", "Spin–orbit coupling takes the ground state's density of states at the Fermi level from 0.00 to 0.03 per eV per atom."]}, "run_times": {"this_property": ["Our DFT code, r²SCAN single point with density of states (24 atoms, 120 k-points, 416-point k-mesh for the density of states): 9.1 min on 16 vCPUs (Intel Xeon)."]}}